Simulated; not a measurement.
{"material": "amorphous SiO₂/largely crystalline HfO₂ with an oxide layer of 50% Ce and 50% Nb", "family": "dipole layers between amorphous silica and largely crystalline hafnia", "design": {"dopant": "Nb", "codopant": "Ce", "share": 50}, "added_cations_1e14_per_cm2": {"Ce": 3.63, "Nb": 3.63}, "method": "Learned potentials made this structure. NEP89 quenched the two films, and PET-MAD relaxed them, and then, with every mass set to 25 u, melted the middle of the stack at 5000 K, held it at 3200 K for 4.5 ps, cooled it to 1400 K in 9 ps and then to 100 K, and relaxed it. r²SCAN at 500 eV (PAW, Γ point, dipole correction) then relaxed it for up to 12 steps, towards 0.12 eV/Å. Atoms tagged 0 stayed where the potentials put them, and those tagged 2 moved as one body. The undoped stacks' and crystalline oxides' values were calculated beforehand in the DFT code, with the same PAW files. A threshold shift is the vacuum step of a blank, which is the same stack with a layer of HfO₂, less this stack's.", "check_against_measurements": "This method missed its check: for six elements, differences between mean shifts were 0.32 V off, where 0.25 was allowed and predicting no change gives 0.44. That supports a large change's direction, and not its size. The other quantities are unchecked. No measured shift was compared for Ce. No measured shift was compared for Nb.", "limits": "There is no silicon channel, gate metal or fixed charge, and the layer was put at the interface by hand. The potentials have no explicit long-range electrostatics. PET-MAD's energies favour large dipoles more than r²SCAN's do, so it probably exaggerates differences between layers. The slab's free faces can set its gap. The melt's height is fixed by an assumed volume for each oxide, which the added thickness mostly repeats.", "note": "This is one small glass. Its step scatters from glass to glass by 0.6 to 1.2 V, depending on the layer, so only the mean of many is a prediction. A state's shares are as the DFT code divides it among the atoms, and another division would give other shares.", "zero_of_the_shifts": "The blank only adds HfO₂ to HfO₂, which should shift nothing, yet its vacuum step lies 0.26 ± 0.05 V from that of the stack with no layer, for an unknown cause. So the zero of these shifts is unsure by about that much, and those from the blank were mostly more negative than the measured ones.", "threshold_shift_of_all_cells_V": {"mean": -0.477, "standard_error": 0.052, "cells": 123, "mean_from_the_stack_with_no_layer": -0.204}, "r2SCAN": {"vacuum_step_hafnia_less_silica_eV": -0.772, "slab_gap_eV": 1.047, "highest_filled_state_shares": {"O": 0.95, "Si": 0.0, "Hf": 0.05, "Nb": 0.0, "Ce": 0.0}, "lowest_empty_state_shares": {"O": 0.04, "Si": 0.0, "Hf": 0.0, "Nb": 0.0, "Ce": 0.96}, "threshold_shift_V": -0.144, "largest_force_left_eV_per_angstrom": 0.382, "dopants": {"Ce": {"effective_coordination_number": 5.02, "oxygen_bond_angstrom": 2.23, "share_of_its_oxygens_on_Si": 0.25, "share_of_its_oxygens_on_Hf": 0.6}, "Nb": {"effective_coordination_number": 4.63, "oxygen_bond_angstrom": 1.91, "share_of_its_oxygens_on_Si": 0.45, "share_of_its_oxygens_on_Hf": 0.4}}, "Si_O_Si_bridges": 40, "oxygens_on_one_Si": 16, "O_O_bonds": 0}, "structure_from_the_learned_potentials": {"cell_angstrom": [10.5, 10.5, 30.0], "elements": "O O O O O O O O O O Si O O Si O Si O Si Si Si O O Si O Si Si O O O O O O O O O Si Si Si Si O O O O Si Si Si Si O O O O O O Si O Si Si Si O Si Si O O O Si O O O O O O O O O Hf O O Hf O O O O Hf Hf O Hf Hf O O O O O O O Hf Hf Hf O O O Hf O O O O Hf O O O O O Hf Hf O O O O Hf O O O Hf Hf O O Hf Hf O O O Hf O Hf O O Hf Hf O Hf O Hf O O O O Nb O O Nb O O O O O Ce O Ce Ce Nb O Ce O O O O O O O O Nb", "tags": "11111101011001100110110011000111111010000000110010101101010001010100000021221212222211112112111112211221111222121222221121212211222221111121221111111111111111111111111111", "positions_angstrom": [[2.511, 4.429, 12.096], [2.277, 7.04, 11.907], [9.757, 10.223, 11.245], [1.221, 0.731, 10.033], [8.209, 6.846, 14.378], [1.187, 5.183, 19.207], [4.453, 9.65, 6.96], [1.048, 9.068, 15.399], [8.537, 1.467, 6.512], [10.39, 0.687, 16.516], [2.444, 5.676, 11.048], [7.376, 3.233, 5.199], [0.946, 4.693, 7.201], [6.536, 3.973, 12.068], [5.731, 0.006, 10.732], [6.876, 3.673, 9.122], [5.668, 2.308, 6.724], [7.038, 1.347, 13.357], [0.538, 2.298, 10.21], [7.638, 4.477, 6.24], [7.016, 4.436, 10.557], [7.017, 2.079, 9.508], [7.037, 1.801, 5.984], [3.736, 7.984, 9.019], [10.42, 10.322, 15.188], [10.454, 10.272, 9.751], [4.227, 7.091, 6.613], [0.634, 2.072, 6.792], [2.06, 8.692, 7.094], [3.51, 9.526, 12.47], [6.426, 2.357, 12.252], [3.848, 5.732, 10.259], [0.305, 2.133, 11.828], [9.856, 3.5, 10.05], [8.609, 1.256, 13.055], [10.15, 5.696, 7.224], [3.631, 4.344, 13.275], [1.544, 3.213, 7.53], [5.978, 0.838, 9.371], [6.539, 0.26, 5.607], [0.088, 8.867, 8.926], [5.784, 6.479, 8.589], [7.687, 3.846, 7.738], [4.573, 2.698, 7.85], [9.206, 4.303, 16.333], [4.756, 6.957, 9.74], [0.469, 8.68, 7.344], [9.09, 5.178, 6.099], [5.484, 7.735, 10.956], [5.279, 3.87, 8.764], [1.207, 5.488, 10.047], [10.352, 9.984, 6.568], [3.403, 2.897, 14.037], [10.037, 0.849, 12.456], [9.738, 0.863, 8.699], [6.671, 2.832, 16.186], [5.798, 6.813, 6.982], [10.124, 5.113, 10.11], [4.536, 1.378, 8.806], [9.944, 0.983, 7.098], [3.575, 8.362, 7.43], [6.766, 1.956, 14.828], [6.461, 5.6, 6.153], [9.086, 9.43, 14.92], [6.073, 9.755, 6.823], [6.384, 10.349, 13.39], [9.519, 5.755, 8.718], [6.605, 8.215, 6.671], [3.15, 3.108, 7.189], [6.627, 10.364, 8.239], [1.504, 2.949, 9.118], [10.481, 7.232, 6.827], [4.702, 1.361, 22.984], [0.265, 6.742, 14.166], [1.2, 8.082, 24.374], [1.197, 9.336, 22.79], [5.115, 3.424, 16.237], [6.448, 5.498, 23.273], [9.722, 2.74, 20.221], [1.202, 6.611, 22.986], [6.448, 4.123, 24.743], [8.196, 9.338, 22.791], [9.949, 5.5, 23.273], [4.701, 2.831, 24.375], [4.875, 10.432, 19.058], [1.1, 3.725, 20.524], [9.73, 7.634, 15.736], [8.305, 0.42, 19.179], [8.199, 6.614, 22.983], [6.91, 1.864, 17.414], [3.027, 1.106, 16.93], [1.203, 4.085, 22.794], [4.586, 7.623, 19.245], [6.453, 0.117, 21.114], [8.176, 9.453, 20.63], [10.019, 6.387, 18.967], [1.303, 9.356, 20.684], [2.951, 1.683, 24.801], [2.949, 4.124, 24.752], [2.438, 6.772, 17.71], [8.231, 4.045, 20.703], [9.945, 1.684, 24.801], [2.951, 6.935, 24.801], [8.243, 5.204, 19.061], [6.486, 8.156, 20.793], [4.62, 3.831, 20.53], [7.578, 4.16, 16.158], [6.449, 9.375, 24.749], [8.2, 1.366, 22.975], [4.7, 6.613, 22.982], [2.992, 0.097, 21.035], [9.947, 0.248, 23.274], [2.913, 1.21, 19.208], [6.448, 6.932, 24.8], [9.949, 6.934, 24.799], [4.706, 9.337, 22.788], [4.697, 4.086, 22.792], [2.949, 0.249, 23.273], [9.922, 5.24, 21.117], [9.634, 5.798, 16.865], [1.198, 1.361, 22.99], [4.699, 9.16, 20.637], [4.701, 8.082, 24.373], [9.965, 10.104, 21.26], [2.95, 9.375, 24.742], [8.199, 2.832, 24.37], [2.794, 6.601, 19.795], [1.375, 2.526, 18.833], [8.2, 4.09, 22.788], [6.454, 1.681, 24.798], [8.199, 8.083, 24.374], [9.948, 4.126, 24.745], [6.452, 0.246, 23.273], [2.89, 2.704, 20.79], [6.402, 5.298, 21.07], [10.078, 1.521, 18.424], [6.338, 1.268, 19.252], [9.646, 5.705, 11.563], [1.199, 2.834, 24.378], [4.578, 2.434, 18.998], [2.95, 5.496, 23.278], [9.944, 9.376, 24.746], [2.994, 5.194, 21.175], [0.204, 7.968, 17.51], [9.746, 4.275, 14.751], [2.052, 8.532, 17.151], [5.817, 6.705, 16.726], [6.567, 2.832, 20.515], [5.242, 9.244, 12.136], [5.085, 4.496, 12.564], [0.875, 0.211, 19.247], [8.663, 7.801, 19.563], [0.874, 7.55, 19.991], [4.446, 5.156, 18.961], [6.534, 6.676, 19.234], [5.287, 7.993, 13.678], [4.082, 5.733, 16.677], [6.607, 8.409, 15.352], [3.39, 2.607, 15.953], [0.418, 0.42, 13.751], [2.635, 7.786, 13.79], [7.934, 8.095, 16.767], [9.687, 3.164, 17.306], [2.48, 3.972, 16.588], [2.672, 9.351, 18.611], [3.455, 8.115, 15.845], [7.675, 4.568, 13.028], [3.454, 5.606, 14.313], [3.009, 8.076, 21.137], [9.254, 5.585, 13.463]]}, "structure_after_r2SCAN": {"cell_angstrom": [10.5, 10.5, 30.0], "elements": "O O O O O O O O O O Si O O Si O Si O Si Si Si O O Si O Si Si O O O O O O O O O Si Si Si Si O O O O Si Si Si Si O O O O O O Si O Si Si Si O Si Si O O O Si O O O O O O O O O Hf O O Hf O O O O Hf Hf O Hf Hf O O O O O O O Hf Hf Hf O O O Hf O O O O Hf O O O O O Hf Hf O O O O Hf O O O Hf Hf O O Hf Hf O O O Hf O Hf O O Hf Hf O Hf O Hf O O O O Nb O O Nb O O O O O Ce O Ce Ce Nb O Ce O O O O O O O O Nb", "tags": "11111101011001100110110011000111111010000000110010101101010001010100000021221212222211112112111112211221111222121222221121212211222221111121221111111111111111111111111111", "positions_angstrom": [[2.589, 4.429, 12.087], [2.271, 7.05, 11.872], [9.735, 10.204, 11.188], [1.226, 0.713, 10.008], [8.427, 6.732, 14.44], [1.722, 5.007, 19.024], [4.453, 9.65, 6.96], [1.06, 9.063, 15.403], [8.537, 1.467, 6.512], [10.446, 0.769, 16.248], [2.462, 5.675, 11.037], [7.376, 3.233, 5.199], [0.946, 4.693, 7.201], [6.633, 4.015, 12.04], [5.741, -0.003, 10.726], [6.876, 3.673, 9.122], [5.668, 2.308, 6.724], [7.115, 1.398, 13.287], [0.538, 2.282, 10.189], [7.638, 4.477, 6.24], [7.076, 4.472, 10.522], [7.015, 2.081, 9.497], [7.037, 1.801, 5.984], [3.736, 7.984, 9.019], [10.454, 10.251, 15.052], [10.454, 10.268, 9.724], [4.227, 7.091, 6.613], [0.634, 2.072, 6.792], [2.06, 8.692, 7.094], [3.646, 9.398, 12.642], [6.52, 2.399, 12.171], [3.861, 5.736, 10.246], [0.341, 2.107, 11.807], [9.858, 3.484, 10.041], [8.689, 1.227, 13.041], [10.15, 5.696, 7.224], [3.747, 4.371, 13.228], [1.544, 3.213, 7.53], [5.978, 0.838, 9.371], [6.539, 0.26, 5.607], [0.088, 8.867, 8.926], [5.784, 6.479, 8.589], [7.687, 3.846, 7.738], [4.573, 2.698, 7.85], [9.61, 4.208, 16.256], [4.762, 6.965, 9.738], [0.469, 8.68, 7.344], [9.09, 5.178, 6.099], [5.498, 7.738, 10.939], [5.279, 3.87, 8.764], [1.238, 5.443, 10.027], [10.352, 9.984, 6.568], [3.64, 2.906, 13.974], [10.074, 0.802, 12.385], [9.738, 0.863, 8.699], [6.994, 2.88, 16.112], [5.798, 6.813, 6.982], [10.148, 5.095, 10.091], [4.536, 1.378, 8.806], [9.944, 0.983, 7.098], [3.575, 8.362, 7.43], [6.921, 2.076, 14.724], [6.461, 5.6, 6.153], [9.116, 9.335, 14.896], [6.073, 9.755, 6.823], [6.4, 10.449, 13.371], [9.519, 5.755, 8.718], [6.605, 8.215, 6.671], [3.15, 3.108, 7.189], [6.627, 10.364, 8.239], [1.504, 2.949, 9.118], [10.481, 7.232, 6.827], [5.211, 1.312, 22.74], [0.447, 6.746, 14.119], [1.709, 8.033, 24.13], [1.706, 9.287, 22.547], [5.447, 3.489, 16.196], [6.957, 5.449, 23.029], [10.14, 2.628, 20.038], [1.711, 6.562, 22.742], [6.957, 4.074, 24.5], [8.705, 9.289, 22.547], [10.458, 5.45, 23.03], [5.21, 2.782, 24.131], [5.361, 10.389, 18.854], [1.557, 3.582, 20.357], [9.959, 7.562, 15.793], [8.747, 0.296, 18.928], [8.708, 6.565, 22.74], [7.341, 1.836, 17.244], [3.434, 0.976, 16.789], [1.712, 4.036, 22.55], [5.109, 7.479, 19.08], [6.966, 0.056, 20.891], [8.688, 9.366, 20.422], [10.534, 6.225, 18.878], [1.804, 9.261, 20.427], [3.46, 1.634, 24.557], [3.458, 4.075, 24.508], [2.785, 6.851, 17.584], [8.687, 3.959, 20.486], [10.454, 1.635, 24.557], [3.46, 6.886, 24.558], [8.722, 5.114, 18.854], [6.985, 8.127, 20.51], [5.118, 3.826, 20.319], [7.967, 4.157, 16.143], [6.958, 9.326, 24.505], [8.709, 1.317, 22.731], [5.208, 6.564, 22.738], [3.412, 0.066, 20.798], [10.456, 0.199, 23.03], [3.513, 1.166, 19.026], [6.957, 6.883, 24.556], [10.458, 6.885, 24.556], [5.214, 9.288, 22.545], [5.206, 4.037, 22.549], [3.458, 0.2, 23.03], [10.425, 5.147, 20.874], [10.1, 5.689, 16.747], [1.707, 1.312, 22.747], [5.162, 9.054, 20.402], [5.21, 8.033, 24.129], [10.519, 10.151, 20.923], [3.459, 9.326, 24.498], [8.708, 2.783, 24.126], [3.284, 6.557, 19.617], [1.759, 2.162, 18.815], [8.708, 4.041, 22.544], [6.963, 1.632, 24.554], [8.708, 8.034, 24.131], [10.457, 4.077, 24.501], [6.961, 0.197, 23.029], [3.417, 2.671, 20.564], [6.873, 5.245, 20.812], [10.465, 1.345, 18.219], [6.835, 1.197, 19.084], [9.703, 5.719, 11.536], [1.708, 2.785, 24.134], [5.077, 2.386, 18.776], [3.459, 5.447, 23.034], [10.453, 9.326, 24.502], [3.538, 5.145, 20.971], [0.524, 7.837, 17.485], [10.037, 4.185, 14.64], [2.248, 8.73, 17.236], [5.993, 6.739, 16.443], [7.035, 2.766, 20.31], [5.361, 9.229, 12.154], [5.201, 4.577, 12.533], [1.268, -0.317, 18.459], [9.196, 7.66, 19.487], [1.372, 7.417, 19.891], [4.831, 5.068, 18.694], [7.082, 6.641, 18.93], [5.812, 7.958, 13.56], [4.276, 5.693, 16.567], [6.907, 8.381, 15.281], [3.794, 2.52, 15.856], [0.481, 0.208, 13.58], [2.502, 7.759, 13.81], [8.192, 7.897, 16.863], [10.143, 3.1, 17.235], [2.812, 3.801, 16.541], [3.295, 9.089, 18.696], [3.446, 8.354, 15.717], [7.8, 4.548, 13.012], [3.53, 5.619, 14.275], [3.504, 7.998, 21.012], [9.401, 5.509, 13.439]]}, "run_times": ["melt and quench of 2 cells with the learned potential PET-MAD, 64 runs (170 atoms): 2,594 to 6,460 s each on 4 vCPUs (AMD EPYC, Intel Xeon).", "r²SCAN relaxation, 128 runs (170 atoms): 470 to 13,228 s each on 16 vCPUs (AMD EPYC, Intel Xeon).", "HSE06 single point, 4 runs (170 atoms): 803 to 1,091 s each on 16 vCPUs (AMD EPYC)."]}